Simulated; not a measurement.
{"formula": "SrNb2F11", "space_group": "Ibam", "property": "phonon spectrum", "method": {"name": "harmonic phonons by finite displacements in r²SCAN", "program": "Our DFT code for the forces and phonopy 4.13 for the interpolation, with our own scripts for the force constants and sums", "known_error": "In our tests of r²SCAN, 11 of 136 crystals with a measured structure had an imaginary mode, and in 7 crystals whose lowest mode was at 20i to 73i cm⁻¹, VASP's lay within 9 cm⁻¹ of it."}, "notes": ["The force constants are from frozen waves at 5 distinct wavevectors, on a superlattice that is at least 15 Å across.", "The k-mesh stands for a supercell 45 Å across, and not the 48 or more that we aim at in a metal, to keep within our limits on one calculation's memory and time. The softest waves were calculated again with more k-points.", "The electrons are smeared by 0.15 eV, which weakens any anomaly that comes from the Fermi surface.", "The zone's boundary is listed only where a wave doubles the cell.", "The k-points can move a metal's low modes far: in our tests a denser mesh raised one by half in one metal, and made a large imaginary one real in another.", "The spectrum is that of this magnetic state, and weak moments that the real metal lacks could hide an instability.", "The dispersion's lines are in the reciprocal axes of the conventional cell, and run from Γ up to the wave that doubles the primitive cell. A point with * is interpolated, which is least sure for the lowest branches, and can make a real mode imaginary.", "A negative frequency is an imaginary one.", "Wavevectors q are in the reciprocal axes of the conventional cell.", "The remaining notes are on the crystal's structure and ground state.", "Without a U, r²SCAN can turn an insulating oxide or halide with moments into a metal.", "r²SCAN can give a metal moments that are too large, or that the real one lacks, and can choose the wrong order."], "caution": "Some of these results are doubtful; see the notes after them.", "structure": {"cell": {"a": 7.682, "b": 10.006, "c": 11.189}, "sites": [["Sr", "4a", 0, 0, 0.25], ["Nb", "8j", 0.1315, 0.3202, 0], ["F", "4d", 0.5, 0, 0], ["F", "8j", 0.135, 0.7166, 0], ["F", "16k", 0.0971, 0.1926, 0.1284], ["F", "16k", 0.2445, 0.0764, 0.3801]], "relaxed_in": "r²SCAN", "starting_structure": "a calculated one from the Alexandria database"}, "values": {"has_imaginary_modes": true, "most_imaginary_frequency_cm-1": -43, "most_imaginary_at": "Γ", "highest_frequency_cm-1": 678, "optical_frequencies_at_gamma_cm-1": [-43, -39, 3, 35, 65, 72, 76, 84, 88, 90, 94, 94, 101, 103, 104, 105, 128, 131, 133, 134, 141, 143, 153, 164, 165, 176, 186, 187, 193, 197, 198, 212, 213, 217, 220, 221, 223, 225, 230, 238, 243, 251, 259, 263, 272, 278, 285, 290, 291, 295, 310, 312, 321, 326, 336, 341, 362, 368, 380, 400, 419, 423, 424, 446, 457, 480, 483, 486, 506, 516, 518, 525, 537, 552, 556, 558, 560, 561, 571, 571, 641], "frequencies_at_zone_boundary_cm-1": {"q = (0, 0, 1)": [-30, -21, 23, 51, 55, 58, 64, 66, 70, 72, 84, 84, 90, 93, 93, 94, 109, 115, 122, 124, 134, 142, 142, 144, 149, 155, 157, 170, 172, 179, 190, 191, 198, 205, 209, 210, 214, 219, 220, 222, 227, 232, 234, 244, 247, 249, 250, 272, 275, 284, 287, 292, 293, 302, 317, 325, 331, 337, 340, 367, 368, 381, 405, 420, 424, 426, 446, 461, 484, 486, 495, 497, 505, 520, 524, 524, 534, 536, 544, 548, 550, 556, 652, 678], "q = (1/2, 1/2, 0)": [-29, 14, 14, 41, 44, 59, 68, 73, 74, 75, 77, 81, 85, 93, 100, 109, 119, 126, 130, 135, 138, 140, 147, 149, 156, 160, 160, 164, 164, 171, 178, 178, 187, 189, 209, 213, 223, 223, 224, 225, 227, 235, 237, 240, 240, 241, 263, 266, 278, 281, 296, 301, 304, 312, 318, 321, 321, 326, 345, 346, 381, 384, 419, 420, 434, 435, 435, 442, 479, 490, 492, 502, 510, 512, 517, 537, 540, 545, 546, 553, 556, 575, 624, 646], "q = (1/2, 0, 1/2)": [-26, -26, 26, 26, 52, 52, 64, 64, 80, 80, 88, 88, 93, 93, 112, 112, 116, 116, 132, 132, 138, 138, 143, 143, 161, 161, 162, 162, 166, 166, 174, 174, 187, 187, 210, 210, 214, 214, 225, 225, 231, 231, 244, 244, 250, 250, 260, 260, 279, 279, 298, 298, 304, 304, 318, 318, 325, 325, 345, 345, 381, 381, 419, 419, 430, 430, 445, 445, 480, 480, 503, 503, 510, 510, 529, 529, 538, 538, 553, 553, 563, 563, 638, 638], "q = (0, 1/2, 1/2)": [-4, -4, 23, 23, 46, 46, 65, 65, 69, 69, 81, 81, 96, 96, 99, 99, 115, 115, 120, 120, 126, 126, 138, 138, 144, 144, 157, 157, 177, 177, 190, 190, 201, 201, 211, 211, 222, 222, 226, 226, 229, 229, 243, 243, 248, 248, 266, 266, 280, 280, 292, 292, 310, 310, 313, 313, 332, 332, 344, 344, 380, 380, 413, 413, 422, 422, 452, 452, 484, 484, 499, 499, 512, 512, 528, 528, 540, 540, 549, 549, 561, 561, 643, 643]}, "dispersion_cm-1": {"(ζ, 0, 0)": {"ζ = 0": [-43, -39, 0, 0, 0, 3, 35, 65, 72, 76, 84, 88, 90, 94, 94, 101, 103, 104, 105, 128, 131, 133, 134, 141, 143, 153, 164, 165, 176, 186, 187, 193, 197, 198, 212, 213, 217, 220, 221, 223, 225, 230, 238, 243, 251, 259, 263, 272, 278, 285, 290, 291, 295, 310, 312, 321, 326, 336, 341, 362, 368, 380, 400, 419, 423, 424, 446, 457, 480, 483, 486, 506, 516, 518, 525, 537, 552, 556, 558, 560, 561, 571, 571, 641], "ζ = 1/4*": [-43, -38, 24, 33, 36, 41, 63, 66, 67, 75, 76, 82, 93, 97, 98, 102, 106, 117, 130, 131, 134, 134, 140, 140, 142, 147, 153, 169, 183, 183, 185, 187, 189, 191, 210, 214, 214, 216, 220, 221, 228, 237, 238, 243, 250, 255, 260, 272, 275, 288, 293, 294, 298, 312, 314, 316, 324, 333, 341, 356, 374, 381, 409, 421, 422, 427, 442, 454, 480, 480, 490, 507, 511, 519, 531, 538, 541, 548, 555, 555, 562, 567, 597, 641], "ζ = 1/2*": [-40, -27, 23, 35, 60, 61, 66, 69, 70, 82, 83, 92, 93, 95, 108, 110, 115, 122, 129, 132, 133, 140, 144, 149, 157, 159, 161, 165, 165, 168, 169, 175, 187, 192, 211, 212, 212, 213, 224, 226, 229, 231, 242, 246, 250, 250, 259, 262, 279, 279, 296, 300, 301, 309, 316, 319, 324, 325, 345, 346, 380, 382, 418, 420, 429, 430, 445, 445, 479, 481, 494, 508, 510, 519, 523, 535, 541, 543, 547, 548, 559, 561, 633, 645], "ζ = 1": [-30, -21, 23, 51, 55, 58, 64, 66, 70, 72, 84, 84, 90, 93, 93, 94, 109, 115, 122, 124, 134, 142, 142, 144, 149, 155, 157, 170, 172, 179, 190, 191, 198, 205, 209, 210, 214, 219, 220, 222, 227, 232, 234, 244, 247, 249, 250, 272, 275, 284, 287, 292, 293, 302, 317, 325, 331, 337, 340, 367, 368, 381, 405, 420, 424, 426, 446, 461, 484, 486, 495, 497, 505, 520, 524, 524, 534, 536, 544, 548, 550, 556, 652, 678]}, "(0, ζ, 0)": {"ζ = 0": [-43, -39, 0, 0, 0, 3, 35, 65, 72, 76, 84, 88, 90, 94, 94, 101, 103, 104, 105, 128, 131, 133, 134, 141, 143, 153, 164, 165, 176, 186, 187, 193, 197, 198, 212, 213, 217, 220, 221, 223, 225, 230, 238, 243, 251, 259, 263, 272, 278, 285, 290, 291, 295, 310, 312, 321, 326, 336, 341, 362, 368, 380, 400, 419, 423, 424, 446, 457, 480, 483, 486, 506, 516, 518, 525, 537, 552, 556, 558, 560, 561, 571, 571, 641], "ζ = 1/2*": [-33, 5, 27, 40, 41, 53, 64, 67, 72, 76, 78, 82, 89, 93, 95, 102, 115, 115, 118, 124, 125, 125, 130, 140, 143, 147, 151, 167, 178, 181, 184, 194, 199, 202, 210, 213, 220, 222, 224, 225, 228, 230, 239, 246, 247, 251, 264, 267, 280, 282, 291, 293, 306, 308, 314, 316, 331, 333, 344, 346, 379, 381, 412, 413, 422, 422, 452, 452, 482, 485, 490, 510, 510, 512, 522, 535, 542, 546, 548, 548, 552, 558, 642, 647], "ζ = 1": [-30, -21, 23, 51, 55, 58, 64, 66, 70, 72, 84, 84, 90, 93, 93, 94, 109, 115, 122, 124, 134, 142, 142, 144, 149, 155, 157, 170, 172, 179, 190, 191, 198, 205, 209, 210, 214, 219, 220, 222, 227, 232, 234, 244, 247, 249, 250, 272, 275, 284, 287, 292, 293, 302, 317, 325, 331, 337, 340, 367, 368, 381, 405, 420, 424, 426, 446, 461, 484, 486, 495, 497, 505, 520, 524, 524, 534, 536, 544, 548, 550, 556, 652, 678]}, "(0, 0, ζ)": {"ζ = 0": [-43, -39, 0, 0, 0, 3, 35, 65, 72, 76, 84, 88, 90, 94, 94, 101, 103, 104, 105, 128, 131, 133, 134, 141, 143, 153, 164, 165, 176, 186, 187, 193, 197, 198, 212, 213, 217, 220, 221, 223, 225, 230, 238, 243, 251, 259, 263, 272, 278, 285, 290, 291, 295, 310, 312, 321, 326, 336, 341, 362, 368, 380, 400, 419, 423, 424, 446, 457, 480, 483, 486, 506, 516, 518, 525, 537, 552, 556, 558, 560, 561, 571, 571, 641], "ζ = 1/2*": [-34, -23, 13, 38, 40, 42, 54, 63, 71, 73, 80, 84, 90, 90, 93, 99, 101, 105, 120, 126, 127, 140, 142, 144, 145, 155, 162, 170, 171, 184, 188, 190, 197, 200, 210, 211, 216, 219, 222, 223, 226, 231, 238, 240, 250, 254, 257, 273, 275, 284, 289, 292, 293, 306, 315, 325, 326, 337, 341, 364, 367, 381, 403, 420, 423, 425, 446, 459, 482, 485, 489, 504, 514, 521, 522, 523, 538, 544, 546, 547, 560, 566, 625, 660], "ζ = 1": [-30, -21, 23, 51, 55, 58, 64, 66, 70, 72, 84, 84, 90, 93, 93, 94, 109, 115, 122, 124, 134, 142, 142, 144, 149, 155, 157, 170, 172, 179, 190, 191, 198, 205, 209, 210, 214, 219, 220, 222, 227, 232, 234, 244, 247, 249, 250, 272, 275, 284, 287, 292, 293, 302, 317, 325, 331, 337, 340, 367, 368, 381, 405, 420, 424, 426, 446, 461, 484, 486, 495, 497, 505, 520, 524, 524, 534, 536, 544, 548, 550, 556, 652, 678]}}, "density_of_states": {"bin_width_cm-1": 40, "percent_of_modes": [3, 7, 9, 11, 8, 11, 7, 8, 5, 3, 5, 2, 7, 8, 1, 1, 1], "percent_imaginary": 2.2}, "mean_frequency_cm-1": null, "zero_point_energy_meV_per_atom": null, "vibrational_entropy_J_per_K_mol_atoms": null, "isochoric_heat_capacity_J_per_K_mol_atoms": null}, "ground_state": {"method": "r²SCAN", "program": "our DFT code", "energy_above_hull_meV_per_atom": 29, "magnetic_order": "ferromagnetic", "kind_of_order_is_decided_in_this_method": false}, "notes_on_the_results": {"notes": ["Those differ slightly, which adds to the error of any difference between the runs, and can by itself fail a check.", "There are imaginary modes at 5 of the 5 wavevectors that were calculated. The lowest calculated mode is 43i cm⁻¹ at Γ. It has 100% of its kinetic energy on F. F moves furthest. So in r²SCAN the crystal would distort at 0 K, but that functional can invent such a mode in a magnetic metal. In our test it gave a stable ferromagnet (hcp Co) a mode of about 250i cm⁻¹ in two codes, where PBEsol has a real one at 266 cm⁻¹.", "The sums over the modes don't count as values, since they need every mode to be real. With every imaginary mode, which is 2.2% of all, taken as a real one of the same size, the sums over the zone give a mean frequency of 271 cm⁻¹, a zero-point energy of 50.4 meV per atom, and at 298 K an entropy of 26.8 and a heat capacity of 21.0 J/(K·mol of atoms). The lowest gap in the spectrum runs from 384 to 400 cm⁻¹.", "It's calculated as a metal, without LO–TO splitting, so if the real crystal has a gap, the top of each band of modes may be too low.", "The forces are those of its calculated ferromagnetic order at 0 K.", "The remaining notes are on the crystal's structure and ground state.", "The magnetic order is undecided, since the lowest states are too close to rank with confidence."]}, "run_times": {"this_property": ["Our DFT code, r²SCAN single point, 188 runs (spin-polarised): from 50 s (28 atoms, 192 k-points) to 42 min (56 atoms, 180 k-points) on 16 vCPUs, summing to 21 h.", "Our DFT code, r²SCAN single point, 23 runs (56 atoms, 180 k-points, spin-polarised): 4.5 to 7.0 min each on 32 vCPUs (Intel Xeon), summing to 2.2 h.", "Our DFT code, r²SCAN single point, 5 runs (56 atoms, 180 k-points, spin-polarised): 30 min to 3.2 h each on 16 vCPUs, summing to 9.5 h.", "phonopy, phonon spectrum and thermal properties from given force constants (28 atoms): 3 s on 4 vCPUs (AMD EPYC).", "phonopy, phonon density of states from given force constants (28 atoms): 3 s on 4 vCPUs (AMD EPYC).", "phonopy, phonon dispersion from given force constants (28 atoms): 2 s on 4 vCPUs (AMD EPYC).", "Together these used 560 vCPU-hours."]}}